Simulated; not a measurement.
{"formula": "Ti4CuAuN2", "space_group": "P-6m2", "property": "relaxed structure and formation energy", "method": {"name": "r²SCAN", "program": "dft", "known_error": "On compounds other than oxides and halides in our tests, it missed measured formation enthalpies by 0.06 eV per atom and volumes by 1.6% on average. Its competing phases and elements may have used any of our builds. Put on one zero, their energies agreed within 0.13 meV per atom in nine of ten, but about one magnetic run in fifty ended in another state."}, "notes": ["A learned potential took the relaxation's first steps, and DFT finished it. No distortion of lower symmetry was looked for, except any that an order of spins or orbitals brings, so the crystal may be unstable against one.", "The values with spin–orbit coupling rest on a further run, with no atom moved. All the others leave it out.", "The hull is built from a list of measured and predicted phases of these elements, in the same method. Most of those were relaxed by a learned potential and then loosely by DFT, which in a few left the potential's cell as it was.", "In our tests the cohesive energies of 22 transition metals missed by 0.4 eV per atom on average, and a compound carries its elements' errors in proportion.", "The states at the Fermi level are averaged over about 0.1 eV.", "A label such as Ti1 counts that element's sites, in the structure's order.", "Our list of phases has no other structure of this formula, so none was compared."], "values": {"formation_energy_eV_per_atom": -1.102, "energy_above_hull_meV_per_atom": 103, "cohesive_energy_eV_per_atom": 5.56, "band_gap_eV": 0.0, "states_at_fermi_level_per_eV_per_atom": 0.35, "unenhanced_sommerfeld_coefficient_mJ_per_K2_per_mol_of_atoms": 0.84, "density_g_per_cm3": 7.75, "volume_Å3_per_atom": 12.86, "magnetic_order": "none", "formation_energy_with_spin_orbit_eV_per_atom": -1.11, "band_gap_with_spin_orbit_eV": 0.0, "states_at_fermi_level_with_spin_orbit_per_eV_per_atom": 0.35, "dimensions_of_bonding": 3, "is_polar": false, "nearest_neighbours_Å": {"Ti–N": 2.07, "Ti–Cu": 2.71, "Ti–Au": 2.84}, "neighbours": {"Ti1": "3 N at 2.07 Å, 3 Au at 2.84 Å and 9 Ti (3 at 2.87 and 6 at 2.99 Å)", "Ti2": "3 N at 2.08 Å, 3 Cu at 2.71 Å and 9 Ti (3 at 2.87 and 6 at 2.99 Å)", "Cu": "6 Ti at 2.71 Å and 6 Cu at 2.99 Å [anticuboctahedron]", "Au": "6 Ti at 2.84 Å and 6 Au at 2.99 Å [anticuboctahedron]", "N": "6 Ti (3 at 2.07 and 3 at 2.08 Å) [NTi₆ octahedron]"}, "lowest_mixture_of_other_formulas": [{"formula": "Ti3AuN", "space_group": "Pm-3m", "share_of_atoms": 0.5, "formation_energy_eV_per_atom": -1.138, "structure_is_from": "Alexandria"}, {"formula": "Ti6N5", "space_group": "C2/m", "share_of_atoms": 0.275, "formation_energy_eV_per_atom": -1.854, "structure_is_from": "Alexandria"}, {"formula": "Cu", "share_of_atoms": 0.125}, {"formula": "Ti2AuN", "space_group": "Cmcm", "share_of_atoms": 0.1, "formation_energy_eV_per_atom": -1.259, "structure_is_from": "Alexandria"}], "energy_above_that_mixture_meV_per_atom": 103}, "structure": {"cell": {"a": 2.993, "c": 13.263}, "sites": [["Ti", "2g", 0, 0, 0.33], ["Ti", "2h", "1/3", "2/3", 0.157], ["Cu", "1a", 0, 0, 0], ["Au", "1d", "1/3", "2/3", 0.5], ["N", "2i", "2/3", "1/3", 0.2441]], "relaxed_in": "r²SCAN", "before_relaxation": {"source": "a calculated one from the Open Quantum Materials Database", "space_group": "P-6m2", "cell": {"a": 3.001, "c": 13.323}, "sites": [["Ti", "2g", 0, 0, 0.33], ["Ti", "2h", "1/3", "2/3", 0.1565], ["Cu", "1a", 0, 0, 0], ["Au", "1d", "1/3", "2/3", 0.5], ["N", "2i", "2/3", "1/3", 0.2438]]}}, "notes_on_the_results": {"notes": ["Through its 3 N, each Ti shares edges with 3 Ti, and corners with 9 Ti (Ti–N–Ti 92 to 180°). That count leaves out Cu and Au.", "The formation energy is relative to ω-Ti (lower in r²SCAN than its usual form), fcc Cu, fcc Au and N₂ molecules.", "No lower state came from starting with parallel spins."]}, "run_times": {"relaxation_and_ground_state": ["The learned potential PET-MAD, first guess at the structure, which DFT may not use (8 atoms): 13 s on 4 vCPUs (AMD EPYC).", "r²SCAN single point, 5 runs (8 atoms): from 9 s (432 k-points, light settings) to 29 s (432 k-points, spin-polarised, light settings) on 4 vCPUs (Intel Xeon), summing to 96 s.", "r²SCAN relaxation (8 atoms, 432 k-points, 6 steps): 23 s on 4 vCPUs (Intel Xeon).", "r²SCAN relaxation (8 atoms, 1,156 k-points, 4 steps): 13 s on 16 vCPUs (Intel Xeon).", "r²SCAN single point with band energies (8 atoms, 507 k-points, bands at 174 k-points): 26 s on 4 vCPUs (Intel Xeon).", "r²SCAN single point with density of states (8 atoms, 300 k-points, 2,400-point k-mesh for the density of states): 22 s on 4 vCPUs (Intel Xeon).", "r²SCAN+SOC single point with density of states (8 atoms, 300 k-points, 2,400-point k-mesh for the density of states): 24 s on 16 vCPUs (Intel Xeon).", "Together these used 22 vCPU-minutes."]}}